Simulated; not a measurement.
{"step": "cyclo[CH2CH2CH2CH2CH2CH2]* → cyclo[CH2CH2CH2CH2CH2CH]* + H*", "face": "TiN(100)", "about": "Part of a network of reactions for the thermal atomic layer deposition of TiN on itself. The slab was cut from the crystal at rev-vdW-DF2's lattice (a = 4.230 Å), and is 6.4 Å thick, with its lowest 50% of atoms held and N and Ti outermost. In rev-vdW-DF2 it had the lowest surface energy of 6 endings with the film's own formula, of 6 low-index faces that aren't polar, each in its smallest cell. In rev-vdW-DF2's tests of this slab with Cl, CO and an adatom, a finer k-mesh than the energies' moved an energy of adsorption by up to 0.03 eV (1.4%), a wider cell (where the site was the same) by 0.010 eV (0.5%), and more held layers by 0.12 eV (6.2%), where the percentages are of those energies' mean size. Its low work function can bring the program's warning of density in the vacuum, but 7.5 Å more vacuum moved the energies of NH₃, NH₂ and Br by under 0.001 eV (0.1% of their binding). Vibrations are taken on a rigid slab, so by the reduced mass the stretch of a bond to one of its N, other than H's, can be a quarter or more too low.", "method": "Plane-wave PAW DFT in our DFT code. rev-vdW-DF2 made the structures and vibrations, from starts that learned potentials proposed, and r²SCAN+rVV10, optB88-vdW and RPBE are single points on those structures. optB88-vdW is close kin to rev-vdW-DF2, so their agreement shows little, and RPBE has no dispersion, so it binds large fragments too weakly. A star marks what is adsorbed. Each fragment is alone in its cell on a clean face, where a film that grows is crowded and rough. Energies are electronic, with no zero-point energy unless they say so. The slab is Ti48N48, with its lowest 48 atoms held, in a cell of 1.07 nm² by 25 Å, with a dipole correction. Its k-mesh is 2×2 shifted for structures and 3×3 for energies, which are extrapolated from a Gaussian smearing of 0.2 eV. Each energy had a search for lower electronic states. rev-vdW-DF2's also tested for a magnet, and the other methods have spin only where it found one. Wavenumbers are with the slab held still, so by the reduced mass the stretch of a bond to one of its atoms is too low, by up to about half where that atom is much the lighter. Reactants and products are each at their lowest found, and apart, from runs that aren't among those timed here. Free molecules and solids were relaxed in rev-vdW-DF2 too, in cells and meshes of their own, and each method has one cutoff for them and the slab. Atoms count as bonded within 1.22 times the sum of their covalent radii plus 0.1 Å, and hollows of different stacking aren't told apart.", "search": "The learned potential PET-MAD began 18 scans and 40 guesses with the bonds half made, and refined the lowest, which it also tried at 24 other places. Another learned potential climbed from 32 copies of the lowest tops. DFT tried 2 of the lowest paths, and a lower one may exist. Moves between sites and conformers are taken to be faster than the step. One calculator jumped between all these structures, which is the likely cause of any warning on its trajectory's energy.", "known_errors": ["Against 15 barriers of small molecules on Ru, Rh, Ir and NiAl, derived from measurements (three are those of functionals that match molecular beams, one of them RPBE), the mean absolute error was 0.41 eV (46% of the mean size) in rev-vdW-DF2, 0.50 (55%) in r²SCAN+rVV10, 0.35 (39%) in optB88-vdW and 0.16 (18%) in RPBE. On average rev-vdW-DF2 put the 7 from the gas 0.56 eV (77%) too low, the 5 splittings on the surface 0.29 eV (31%) too low and the 3 recombinations 0.28 eV (22%) too high. In rev-vdW-DF2, 29 differences between them of over 0.2 eV (0.87 on average) were 58% off, and 86% had the right sign. So rev-vdW-DF2 missed our pass mark (0.2 eV and 25%, with differences under 50% off and 85% right in sign). RPBE met it. Trends between faces are barely tested. No measured case had a halogen, a precursor or a large ligand, or was on Mo or a silicide.", "A random 162 steps were searched again on PET-MAD alone, about three times as hard and from another seed. In rev-vdW-DF2 its top was over 0.1 eV lower (about 14% of a typical barrier) in 24, and that much higher in 11. Only 10 of the lower ones were converged saddles that lead to the products, and those were at most 0.5 eV lower.", "As a test of the program alone, VASP made r²SCAN+rVV10 single points on the same structures for 1099 steps of smaller fragments without spin. Its barriers differed from our DFT code's by a mean 0.004 eV (0.6% of their mean size), and by at most 0.03."], "outcome": "The top is a saddle that was converged on DFT's forces, with a negative curvature along its mode. DFT relaxations from its two sides gave the structures before and after it. Those could stop at 0.05 eV/Å, so either may be a shelf and no true minimum.", "top_above_the_reactants_eV": {"rev-vdW-DF2": 1.49, "r²SCAN+rVV10": 1.46, "optB88-vdW": 1.55, "RPBE": 1.93, "range": "0.47 eV, 29% of their mean size (0.09 eV without RPBE)"}, "top_above_the_free_molecule_eV": {"rev-vdW-DF2": 1.02, "r²SCAN+rVV10": 0.89, "optB88-vdW": 0.94, "RPBE": 2.21, "range": "1.32 eV, 104% of their mean size (0.13 eV without RPBE)", "signs": "agree"}, "reaction_energy_eV": {"rev-vdW-DF2": 1.08, "r²SCAN+rVV10": 0.83, "optB88-vdW": 1.0, "RPBE": 1.26, "range": "0.43 eV, 41% of their mean size (0.25 eV without RPBE)", "signs": "agree"}, "rates": {"about": "By transition-state theory, at kT/h over the highest in free energy of the top and the two sides, with no tunnelling, diffusion or count of equivalent paths. Where two fragments meet, a constant is per site, and is to be multiplied by both coverages. The adsorbate's atoms vibrate harmonically on a rigid slab, with imaginary modes and those under 50 cm⁻¹ raised to that, which understates the entropy of what is loosely bound.", "°C": [200, 300, 400], "forward": {"rev-vdW-DF2_zero_point_change_to_the_top_eV": -0.15, "rev-vdW-DF2_prefactor_over_the_top_at_300_°C_per_s": "1.8e+11", "log10_rate_constant_per_s": {"rev-vdW-DF2": [-3.0, -0.5, 1.2], "r²SCAN+rVV10": [-2.7, -0.3, 1.5], "optB88-vdW": [-3.7, -1.1, 0.8], "RPBE": [-7.7, -4.4, -2.1], "range": [5.0, 4.1, 3.6], "range_without_RPBE": [1.0, 0.8, 0.7]}}, "backward": {"rev-vdW-DF2_zero_point_change_to_the_top_eV": 0.04, "rev-vdW-DF2_prefactor_over_the_top_at_300_°C_per_s": "2.1e+12", "log10_rate_constant_per_s": {"rev-vdW-DF2": [7.6, 8.4, 9.0], "r²SCAN+rVV10": [5.2, 6.4, 7.3], "optB88-vdW": [6.1, 7.1, 7.9], "RPBE": [4.7, 6.0, 7.0], "range": [2.9, 2.4, 2.0], "range_without_RPBE": [2.4, 2.0, 1.7]}}, "from_the_gas": {"about": "Of an ideal gas that is trapped at every collision, and then either leaves or takes this step, on 15 sites a nm².", "collisions_per_site_and_s_at_10_Pa": [8800.0, 8000.0, 7400.0], "log10_chance_per_collision": {"rev-vdW-DF2": [-13.7, -11.9, -10.6], "r²SCAN+rVV10": [-12.3, -10.8, -9.6], "optB88-vdW": [-12.8, -11.2, -10.0], "RPBE": [-26.4, -22.4, -19.5], "range": [14.1, 11.6, 9.9], "range_without_RPBE": [1.4, 1.1, 1.0]}}}, "in_rev-vdW-DF2": {"apart": {"cyclo[CH2CH2CH2CH2CH2CH2]*": "no bond to the slab", "cyclo[CH2CH2CH2CH2CH2CH]*": "C to 1 Ti", "H*": "H to 1 Ti"}, "along_the_path": {"before": {"eV_against_the_top_on_the_structures_mesh": -1.5, "parting_C10–H11_Å": 1.11, "bonded": "no bond to the slab"}, "top": {"eV_against_the_top_on_the_structures_mesh": 0.0, "parting_C10–H11_Å": 1.71, "bonded": "C to 1 Ti; H to 1 N and 1 Ti"}, "after": {"eV_against_the_top_on_the_structures_mesh": -0.02, "parting_C10–H11_Å": 1.99, "bonded": "C to 1 Ti; H to 1 N and 1 Ti"}}, "at_the_top": {"bonds_to_the_slab_Å": {"C10–Ti(s)": [2.38], "H11–N(s)": [1.16], "H11–Ti(s)": [1.96]}, "own_bonds_Å": {"C1–C4": 1.53, "C4–C7": 1.54, "C7–C10": 1.54, "C10–C13": 1.53, "C1–C16": 1.53, "C13–C16": 1.53}, "bader_charge_e": -0.16, "bader_charges_e": {"C1": 0.05, "C4": 0.04, "C7": 0.04, "C10": -0.32, "C13": 0.05, "C16": 0.05}, "work_function_eV": {"clean": 3.17, "with_it": 3.17}, "d_band_centre_of_the_bonded_atoms_when_clean_eV": 0.79, "largest_move_of_a_slab_atom_Å": 0.15, "wavenumbers_cm-1": "246i 45 68 82 135 184 210 290 373 417 429 489 720 760 790 819 846 853 894 927 985 1006 1023 1030 1065 1073 1092 1112 1212 1228 1240 1251 1291 1299 1309 1325 1331 1405 1415 1416 1425 1440 1673 2797 2806 2834 2848 2875 2880 2911 2939 2953 2956 2960", "structure_Å": "C1 0.00 0.00 4.02; H2 -0.10 -0.43 5.03; H3 0.27 1.06 4.15; C4 -1.34 -0.12 3.29; H5 -1.27 0.45 2.34; H6 -2.14 0.36 3.87; C7 -1.71 -1.58 2.99; H8 -1.99 -2.06 3.95; H9 -2.64 -1.61 2.38; C10 -0.59 -2.37 2.30; H11 -0.69 -1.24 1.02; H12 -0.88 -3.44 2.31; C13 0.72 -2.22 3.08; H14 0.63 -2.67 4.09; H15 1.54 -2.76 2.57; C16 1.11 -0.75 3.27; H17 1.27 -0.26 2.29; H18 2.07 -0.67 3.81; Ti(s) -0.41 -2.87 -0.02; N(s) -0.84 -0.67 0.02"}}, "notes": ["In RPBE the reactant lies above the free molecule at this structure, so that method's rates here mean little.", "No barrier was sought between the gas and its adsorbed state."], "run_times": ["a search for a fragment's poses with the learned potential PET-MAD (114 atoms): 555 s on 16 vCPUs (AMD EPYC).", "a search for a step's saddles with the learned potential PET-MAD (114 atoms): 1,233 s on 16 vCPUs (AMD EPYC).", "rev-vdW-DF2 search for a saddle and its ends in our DFT code, with the learned potential PET-MAD choosing the steps (114 atoms): 2,104 s on 16 vCPUs (Intel Xeon).", "rev-vdW-DF2 relaxation of a slab in our DFT code (96 atoms): 72 s on 16 vCPUs (Intel Xeon).", "rev-vdW-DF2 single point on a slab in our DFT code, with a search for lower electronic states, 3 runs (96 to 114 atoms): 53 to 787 s each on 16 vCPUs (AMD EPYC, Intel Xeon).", "r²SCAN+rVV10 single point on a slab in our DFT code, with a search for lower electronic states, 2 runs (96 to 114 atoms): 141 to 313 s each on 16 vCPUs (AMD EPYC).", "optB88-vdW single point on a slab in our DFT code, with a search for lower electronic states, 2 runs (96 to 114 atoms): 53 to 119 s each on 16 vCPUs (AMD EPYC, Intel Xeon).", "RPBE single point on a slab in our DFT code, with a search for lower electronic states, 2 runs (96 to 114 atoms): 55 to 125 s each on 16 vCPUs (AMD EPYC, Intel Xeon).", "searches for saddles and their ends with a learned potential, and not DFT (114 atoms): 13 s on one shared H100.", "rev-vdW-DF2 force constants of an adsorbate by finite differences in our DFT code, 3 runs (114 atoms): 516 to 745 s each on 16 vCPUs (AMD EPYC)."]}